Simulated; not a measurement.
{"formula": "Ti3Cu2In3", "space_group": "P-62m", "property": "relaxed structure and formation energy", "method": {"name": "r²SCAN", "program": "dft", "known_error": "On alloys and other crystals with few anions or none in our tests, it missed measured formation enthalpies by 0.05 eV per atom and volumes by 1.5% on average. Its competing phases and elements may have used any of our builds. Put on one zero, their energies agreed within 0.13 meV per atom in nine of ten, but about one magnetic run in fifty ended in another state."}, "notes": ["A learned potential took the relaxation's first steps, and DFT finished it. No distortion of lower symmetry was looked for, except any that an order of spins or orbitals brings, so the crystal may be unstable against one.", "The hull is built from a list of measured and predicted phases of these elements, in the same method. Most of those were relaxed by a learned potential and then loosely by DFT, which in a few left the potential's cell as it was.", "In our tests the cohesive energies of 22 transition metals missed by 0.4 eV per atom on average, and a compound carries its elements' errors in proportion.", "The states at the Fermi level are averaged over about 0.1 eV.", "The formation energy is relative to ω-Ti (lower in r²SCAN than its usual form), fcc Cu and tetragonal In.", "Our list of phases has no other structure of this formula, so none was compared.", "r²SCAN can give a metal moments that are too large, or that the real one lacks, and can choose the wrong order."], "caution": "Some of these results are doubtful; see the notes after them.", "values": {"formation_energy_eV_per_atom": -0.193, "energy_above_hull_meV_per_atom": 42, "cohesive_energy_eV_per_atom": 3.82, "band_gap_eV": 0.0, "states_at_fermi_level_per_eV_per_atom": 0.6, "unenhanced_sommerfeld_coefficient_mJ_per_K2_per_mol_of_atoms": 1.4, "density_g_per_cm3": 7.41, "volume_Å3_per_atom": 17.24, "magnetic_order": "ferrimagnetic", "kind_of_order_is_decided_in_this_method": false, "net_moment_μB_per_formula_unit": 0.05, "dimensions_of_bonding": 3, "is_polar": false, "nearest_neighbours_Å": {"Ti–Cu": 2.66, "Cu–In": 2.77}, "neighbours": {"Ti": "4 Cu at 2.66 Å, 6 In (2 at 2.93 and 4 at 3.00 Å) and 2 Ti at 3.10 Å", "Cu": "6 Ti at 2.66 Å, 3 In at 2.77 Å and 2 Cu at 3.10 Å", "In": "2 Cu at 2.77 Å, 6 Ti (2 at 2.93 and 4 at 3.00 Å) and 4 In (2 at 3.01 and 2 at 3.10 Å)"}, "lowest_mixture_of_other_formulas": [{"formula": "Ti2Cu2In", "space_group": "P4_2/mnm", "share_of_atoms": 0.625, "formation_energy_eV_per_atom": -0.223, "structure_is_by_analogy": true}, {"formula": "Ti2In5", "space_group": "P4/mbm", "share_of_atoms": 0.292, "formation_energy_eV_per_atom": -0.251, "structure_is_from": "the Materials Project"}, {"formula": "TiIn", "space_group": "P4/mmm", "share_of_atoms": 0.083, "formation_energy_eV_per_atom": -0.263, "structure_is_from": "the Materials Project"}], "energy_above_that_mixture_meV_per_atom": 42}, "structure": {"cell": {"a": 7.172, "c": 3.096}, "sites": [["Ti", "3f", 0.4107, 0, 0], ["Cu", "2d", "1/3", "2/3", 0.5], ["In", "3g", 0.7574, 0, 0.5]], "relaxed_in": "r²SCAN", "before_relaxation": {"source": "a calculated one from the Alexandria database", "space_group": "P-62m", "cell": {"a": 7.248, "c": 3.104}, "sites": [["Ti", "3f", 0.4087, 0, 0], ["Cu", "2d", "1/3", "2/3", 0.5], ["In", "3g", 0.7571, 0, 0.5]]}}, "notes_on_the_results": {"notes": ["The relaxed crystal is itself among the listed phases, one from Alexandria.", "The magnetic order is undecided, since the lowest states are too close to rank with confidence."]}, "run_times": {"relaxation_and_ground_state": ["The learned potential PET-MAD, first guess at the structure, which DFT may not use (8 atoms): 16 s on 4 vCPUs (Intel Xeon).", "r²SCAN single point, 10 runs: from 8 s (8 atoms, 275 k-points, light settings) to 85 s (8 atoms, 784 k-points, spin-polarised) on 4 vCPUs, summing to 5.1 min.", "r²SCAN relaxation (8 atoms, 324 k-points, spin-polarised, 5 steps): 29 s on 4 vCPUs (Intel Xeon 6975P-C).", "r²SCAN single point, 3 runs (16 atoms, spin-polarised, light settings): from 55 s (198 k-points) to 4.0 min (216 k-points) on 16 vCPUs (AMD EPYC), summing to 7.7 min.", "r²SCAN single point with band energies (8 atoms, 784 k-points, bands at 309 k-points, spin-polarised): 3.5 min on 4 vCPUs (AMD EPYC).", "Together these used 2.7 vCPU-hours."]}}